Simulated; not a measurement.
{"material": "amorphous SiO₂/largely crystalline HfO₂ with an oxide layer of 50% B and 50% In", "family": "dipole layers between amorphous silica and largely crystalline hafnia", "design": {"dopant": "B", "codopant": "In", "share": 50}, "added_cations_1e14_per_cm2": {"B": 3.63, "In": 3.63}, "method": "Learned potentials made this structure. NEP89 quenched the two films, and PET-MAD relaxed them, and then, with every mass set to 25 u, melted the middle of the stack at 5000 K, held it at 3200 K for 4.5 ps, cooled it to 1400 K in 9 ps and then to 100 K, and relaxed it. r²SCAN at 500 eV (PAW, Γ point, dipole correction) then relaxed it for up to 12 steps, towards 0.12 eV/Å. Atoms tagged 0 stayed where the potentials put them, and those tagged 2 moved as one body. The undoped stacks' and crystalline oxides' values were calculated beforehand in the DFT code, with the same PAW files. A threshold shift is the vacuum step of a blank, which is the same stack with a layer of HfO₂, less this stack's.", "check_against_measurements": "This method missed its check: for six elements, differences between mean shifts were 0.32 V off, where 0.25 was allowed and predicting no change gives 0.44. That supports a large change's direction, and not its size. The other quantities are unchecked. No measured shift was compared for B. No measured shift was compared for In.", "limits": "There is no silicon channel, gate metal or fixed charge, and the layer was put at the interface by hand. The potentials have no explicit long-range electrostatics. PET-MAD's energies favour large dipoles more than r²SCAN's do, so it probably exaggerates differences between layers. The slab's free faces can set its gap. The melt's height is fixed by an assumed volume for each oxide, which the added thickness mostly repeats.", "note": "This is one small glass. Its step scatters from glass to glass by 0.6 to 1.2 V, depending on the layer, so only the mean of many is a prediction. A state's shares are as the DFT code divides it among the atoms, and another division would give other shares.", "zero_of_the_shifts": "The blank only adds HfO₂ to HfO₂, which should shift nothing, yet its vacuum step lies 0.26 ± 0.05 V from that of the stack with no layer, for an unknown cause. So the zero of these shifts is unsure by about that much, and those from the blank were mostly more negative than the measured ones. This layer's mean shift is negative from the blank and positive from the stack with no layer, so the calculation doesn't show which way it moves a threshold.", "threshold_shift_of_all_cells_V": {"mean": -0.071, "standard_error": 0.074, "cells": 126, "mean_from_the_stack_with_no_layer": 0.189}, "r2SCAN": {"vacuum_step_hafnia_less_silica_eV": -1.251, "slab_gap_eV": 2.805, "highest_filled_state_shares": {"O": 0.95, "Si": 0.0, "Hf": 0.04, "In": 0.01, "B": 0.0}, "lowest_empty_state_shares": {"O": 0.51, "Si": 0.02, "Hf": 0.05, "In": 0.4, "B": 0.02}, "threshold_shift_V": -0.171, "largest_force_left_eV_per_angstrom": 0.792, "dopants": {"B": {"effective_coordination_number": 2.94, "oxygen_bond_angstrom": 1.373, "share_of_its_oxygens_on_Si": 0.17, "share_of_its_oxygens_on_Hf": 0.5}, "In": {"effective_coordination_number": 4.12, "oxygen_bond_angstrom": 2.116, "share_of_its_oxygens_on_Si": 0.12, "share_of_its_oxygens_on_Hf": 0.62}}, "Si_O_Si_bridges": 45, "oxygens_on_one_Si": 6, "O_O_bonds": 0}, "structure_from_the_learned_potentials": {"cell_angstrom": [10.5, 10.5, 29.0], "elements": "O O Si O O O O O O Si Si O Si Si Si O O O Si O O O Si O O O Si Si O O Si O O O Si O Si O O Si O O O O O Si O Si O Si Si O O Si Si Si O O O O O Si O O O O Si Si O O O O Hf Hf O Hf O O Hf O Hf O O Hf Hf O Hf O Hf O O O O O O Hf O O O O O Hf O Hf O O Hf Hf O O Hf O O O O O O O O O Hf O O O O Hf O O Hf Hf Hf O O Hf O Hf Hf O O O O O Hf O O O In B O O O B In O O O O In B O O In B O", "tags": "10000100011111010100010000011110100100011101110110011100100100010010101011121212111122212122221111112211112121212221212212112212111122222222112211111111111111111111", "positions_angstrom": [[5.113, 3.929, 10.251], [2.27, 1.735, 8.5], [4.449, 5.534, 6.302], [8.019, 7.15, 5.31], [8.524, 3.012, 6.534], [10.328, 5.382, 10.59], [5.318, 6.712, 5.561], [0.569, 9.319, 8.75], [6.514, 10.289, 7.8], [2.977, 0.781, 9.598], [2.184, 8.232, 11.911], [5.832, 8.524, 9.844], [1.601, 2.119, 11.666], [2.128, 0.213, 13.652], [6.81, 8.898, 8.617], [6.161, 5.928, 14.496], [5.598, 1.404, 5.937], [8.329, 9.048, 9.237], [6.651, 0.181, 6.202], [6.735, 7.722, 7.507], [9.37, 0.597, 7.953], [4.101, 8.879, 16.371], [8.494, 4.187, 7.647], [1.124, 5.967, 8.425], [9.398, 8.479, 7.0], [2.342, 7.92, 7.278], [1.857, 1.486, 6.912], [9.767, 3.848, 10.273], [4.386, 1.339, 10.134], [8.455, 2.502, 18.348], [4.548, 2.65, 11.104], [7.057, 4.287, 8.347], [4.243, 5.124, 12.83], [2.818, 5.676, 6.208], [5.484, 4.293, 8.692], [3.012, 2.956, 11.613], [4.62, 2.615, 6.435], [8.17, 0.663, 5.765], [8.886, 5.684, 7.23], [5.216, 8.616, 11.347], [2.432, 6.986, 12.901], [3.598, 8.683, 11.264], [1.88, 10.378, 6.68], [1.583, 9.411, 12.847], [0.336, 2.872, 10.998], [1.192, 6.151, 10.065], [4.791, 5.529, 7.897], [2.707, 5.437, 12.447], [5.776, 9.989, 11.984], [1.972, 9.331, 7.913], [1.638, 6.504, 6.959], [8.271, 3.776, 10.854], [1.3, 1.538, 13.156], [5.685, 5.888, 12.967], [9.27, 1.555, 6.63], [6.573, 7.714, 5.888], [1.206, 7.664, 10.701], [0.367, 1.914, 6.353], [4.869, 4.063, 5.702], [5.448, 2.086, 12.371], [4.868, 2.918, 8.036], [9.285, 6.987, 6.348], [3.149, 9.836, 8.905], [6.665, 5.099, 11.958], [9.59, 3.572, 8.675], [6.321, 9.27, 5.415], [5.293, 0.587, 13.064], [9.541, 9.507, 8.256], [1.908, 0.764, 10.811], [3.066, 2.214, 6.115], [2.457, 5.434, 10.795], [0.346, 6.641, 5.957], [4.979, 4.505, 19.466], [8.336, 4.273, 19.514], [10.386, 8.701, 19.618], [3.184, 0.815, 22.153], [5.052, 8.817, 19.472], [8.434, 9.906, 21.674], [6.256, 1.999, 18.382], [6.683, 7.501, 23.688], [0.062, 2.16, 18.274], [1.324, 3.86, 17.849], [10.242, 0.816, 20.073], [5.988, 9.734, 16.179], [10.184, 6.062, 22.164], [3.18, 4.688, 23.638], [8.437, 3.398, 23.261], [8.665, 2.206, 14.96], [4.935, 8.649, 23.258], [3.186, 5.497, 20.034], [1.435, 7.178, 21.872], [4.932, 1.933, 21.868], [4.934, 7.18, 21.87], [3.182, 9.938, 23.621], [6.537, 7.798, 16.79], [8.544, 10.294, 19.301], [9.836, 7.25, 13.984], [9.955, 4.278, 15.333], [7.343, 0.19, 17.362], [10.265, 3.501, 19.799], [10.182, 7.5, 23.687], [3.184, 6.061, 22.164], [9.925, 0.114, 17.806], [1.292, 4.915, 19.551], [6.788, 0.654, 19.934], [1.308, 6.507, 18.206], [6.683, 6.065, 22.162], [2.969, 0.09, 16.935], [10.188, 2.248, 23.681], [4.783, 6.221, 18.04], [8.434, 8.652, 23.259], [0.086, 2.169, 16.24], [8.439, 4.657, 21.682], [1.438, 1.932, 21.862], [1.429, 9.904, 21.674], [6.657, 3.336, 20.022], [6.686, 9.944, 23.63], [1.849, 1.1, 18.306], [4.939, 9.905, 21.675], [10.189, 4.69, 23.639], [1.319, 10.021, 19.547], [3.184, 2.245, 23.688], [6.628, 5.919, 20.032], [8.07, 8.386, 18.963], [4.93, 4.654, 21.682], [4.933, 3.397, 23.263], [8.272, 5.789, 17.987], [6.684, 4.691, 23.632], [9.778, 7.244, 18.392], [3.186, 7.281, 17.337], [6.328, 7.456, 18.766], [3.384, 10.429, 20.112], [8.432, 7.181, 21.87], [10.186, 0.813, 22.155], [6.684, 2.251, 23.684], [1.434, 8.648, 23.259], [6.684, 0.815, 22.156], [3.186, 7.498, 23.69], [10.183, 9.942, 23.63], [8.435, 1.932, 21.868], [2.221, 9.018, 18.021], [1.956, 0.102, 15.259], [1.437, 3.397, 23.26], [1.434, 4.653, 21.679], [8.928, 9.006, 15.309], [6.061, 0.212, 14.458], [0.989, 5.252, 16.279], [9.715, 2.901, 15.45], [6.226, 3.983, 17.582], [8.543, 4.337, 13.126], [2.671, 6.243, 15.843], [9.628, 7.832, 15.182], [10.196, 5.361, 13.394], [1.568, 4.595, 13.233], [5.594, 7.388, 12.323], [10.113, 7.18, 16.354], [4.87, 0.753, 17.099], [9.119, 0.421, 15.892], [4.5, 9.694, 20.318], [4.434, 2.717, 18.988], [3.708, 0.413, 13.374], [6.712, 5.555, 16.354], [7.818, 4.393, 12.012], [10.031, 5.956, 19.986]]}, "structure_after_r2SCAN": {"cell_angstrom": [10.5, 10.5, 29.0], "elements": "O O Si O O O O O O Si Si O Si Si Si O O O Si O O O Si O O O Si Si O O Si O O O Si O Si O O Si O O O O O Si O Si O Si Si O O Si Si Si O O O O O Si O O O O Si Si O O O O Hf Hf O Hf O O Hf O Hf O O Hf Hf O Hf O Hf O O O O O O Hf O O O O O Hf O Hf O O Hf Hf O O Hf O O O O O O O O O Hf O O O O Hf O O Hf Hf Hf O O Hf O Hf Hf O O O O O Hf O O O In B O O O B In O O O O In B O O In B O", "tags": "10000100011111010100010000011110100100011101110110011100100100010010101011121212111122212122221111112211112121212221212212112212111122222222112211111111111111111111", "positions_angstrom": [[5.067, 4.008, 10.233], [2.27, 1.735, 8.5], [4.449, 5.534, 6.302], [8.019, 7.15, 5.31], [8.524, 3.012, 6.534], [10.294, 5.441, 10.555], [5.318, 6.712, 5.561], [0.569, 9.319, 8.75], [6.514, 10.289, 7.8], [2.985, 0.787, 9.585], [2.198, 8.303, 11.856], [5.83, 8.466, 9.813], [1.618, 2.149, 11.631], [2.256, 0.279, 13.565], [6.81, 8.898, 8.617], [6.221, 5.867, 14.475], [5.598, 1.404, 5.937], [8.329, 9.05, 9.235], [6.651, 0.181, 6.202], [6.735, 7.722, 7.507], [9.37, 0.597, 7.953], [4.624, 8.892, 15.917], [8.494, 4.187, 7.647], [1.124, 5.967, 8.425], [9.398, 8.479, 7.0], [2.342, 7.92, 7.278], [1.857, 1.486, 6.912], [9.778, 3.883, 10.271], [4.373, 1.385, 10.113], [8.984, 2.617, 18.033], [4.538, 2.71, 11.059], [7.057, 4.287, 8.347], [4.235, 5.219, 12.818], [2.818, 5.676, 6.208], [5.484, 4.293, 8.692], [3.014, 3.006, 11.618], [4.62, 2.615, 6.435], [8.17, 0.663, 5.765], [8.886, 5.684, 7.23], [5.258, 8.624, 11.32], [2.334, 7.072, 12.897], [3.637, 8.67, 11.244], [1.88, 10.378, 6.68], [1.625, 9.497, 12.776], [0.377, 2.936, 10.981], [1.176, 6.175, 10.061], [4.791, 5.529, 7.897], [2.697, 5.524, 12.511], [5.832, 10.034, 11.838], [1.972, 9.331, 7.913], [1.638, 6.504, 6.959], [8.312, 3.784, 10.911], [1.358, 1.589, 13.131], [5.723, 5.922, 12.965], [9.27, 1.555, 6.63], [6.573, 7.714, 5.888], [1.22, 7.701, 10.663], [0.367, 1.914, 6.353], [4.869, 4.063, 5.702], [5.527, 2.191, 12.247], [4.868, 2.918, 8.036], [9.285, 6.987, 6.348], [3.149, 9.836, 8.905], [6.665, 5.098, 11.936], [9.59, 3.572, 8.675], [6.321, 9.27, 5.415], [5.404, 0.682, 12.896], [9.541, 9.507, 8.256], [1.912, 0.79, 10.79], [3.066, 2.214, 6.115], [2.376, 5.439, 10.884], [0.346, 6.641, 5.957], [5.503, 4.655, 19.108], [8.804, 4.402, 19.143], [10.892, 8.902, 19.129], [3.739, 0.964, 21.774], [5.672, 8.974, 19.1], [8.988, 10.056, 21.295], [6.75, 2.117, 18.074], [7.237, 7.651, 23.308], [0.607, 2.287, 17.926], [2.057, 3.831, 17.545], [10.812, 0.944, 19.667], [6.578, 9.769, 15.815], [10.738, 6.212, 21.785], [3.734, 4.838, 23.259], [8.992, 3.547, 22.881], [8.624, 2.828, 15.136], [5.49, 8.799, 22.879], [3.681, 5.665, 19.666], [1.99, 7.328, 21.493], [5.487, 2.082, 21.488], [5.489, 7.33, 21.49], [3.736, 10.088, 23.242], [7.103, 7.847, 16.411], [9.07, 10.419, 18.926], [9.417, 7.688, 13.779], [9.975, 4.864, 15.411], [7.763, 0.349, 17.122], [10.804, 3.666, 19.382], [10.737, 7.65, 23.308], [3.739, 6.211, 21.785], [10.337, 0.388, 17.322], [1.801, 5.085, 19.143], [7.322, 0.788, 19.615], [1.695, 6.518, 17.568], [7.238, 6.214, 21.782], [3.54, 0.067, 16.636], [10.742, 2.397, 23.302], [5.222, 6.378, 17.742], [8.989, 8.802, 22.88], [0.408, 2.71, 15.809], [8.994, 4.806, 21.302], [1.993, 2.082, 21.483], [1.984, 10.053, 21.295], [7.165, 3.437, 19.726], [7.241, 10.094, 23.251], [2.338, 1.118, 17.908], [5.494, 10.054, 21.296], [10.743, 4.84, 23.259], [1.908, 10.109, 19.206], [3.739, 2.394, 23.308], [7.19, 6.028, 19.651], [8.562, 8.526, 18.622], [5.484, 4.804, 21.302], [5.488, 3.547, 22.883], [8.863, 5.94, 17.638], [7.239, 4.84, 23.253], [10.306, 7.419, 17.918], [3.698, 7.288, 16.843], [6.851, 7.546, 18.357], [3.973, 10.582, 19.72], [8.987, 7.33, 21.491], [10.74, 0.962, 21.775], [7.238, 2.4, 23.304], [1.989, 8.797, 22.879], [7.238, 0.965, 21.776], [3.741, 7.648, 23.311], [10.738, 10.092, 23.25], [8.99, 2.081, 21.488], [2.851, 9.003, 17.765], [2.211, 0.148, 15.158], [1.991, 3.546, 22.881], [1.989, 4.802, 21.3], [8.621, 9.626, 14.871], [6.267, 0.439, 14.216], [1.741, 4.789, 15.752], [9.784, 3.456, 15.408], [6.904, 4.181, 17.367], [8.705, 4.652, 13.073], [3.244, 6.089, 15.432], [9.415, 8.44, 14.909], [10.197, 5.896, 13.451], [1.529, 4.769, 13.427], [5.645, 7.431, 12.336], [10.12, 8.089, 16.012], [5.372, 0.779, 16.82], [9.265, 0.928, 15.656], [5.095, 9.846, 19.928], [4.944, 2.889, 18.577], [3.81, 0.489, 13.177], [7.624, 5.495, 15.91], [7.886, 4.514, 12.011], [10.63, 6.16, 19.638]]}, "run_times": ["melt and quench of 2 cells with the learned potential PET-MAD, 64 runs (164 atoms): 2,041 to 6,182 s each on 4 vCPUs (AMD EPYC, Intel Xeon).", "r²SCAN relaxation, 128 runs (164 atoms): 115 to 1,090 s each on 16 vCPUs (AMD EPYC, Intel Xeon).", "HSE06 single point, 4 runs (164 atoms): 442 to 849 s each on 16 vCPUs (AMD EPYC, Intel Xeon)."]}